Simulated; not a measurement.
{"property": "formation energy and charge levels of a defect in a 2D semiconductor or insulator", "host": "monolayer PtS₂ (1T)", "formula": "PtS2", "defect": "an interstitial of H inside the layer", "symbol": "H_i", "series": ["Interstitials in monolayer PtS₂, with what is put in changing", "Monolayers with H as an interstitial, with the host changing"], "method": "Plane-wave PAW DFT in our DFT code, on a free-standing monolayer that repeats only in its plane, with no symmetry and no vibrations. r²SCAN+rVV10 made 82 rough relaxations in a cell of 36 sites at one k-point, from different sites, remade bonds, random moves and net spins, and from the lowest neutral shapes among 120 relaxations in the learned potential PET-MAD and in another. r²SCAN+rVV10 relaxed the lowest few at each charge in the main cell of 75 sites at Γ, and HSE06, which has no dispersion here, relaxed the lowest few of those, and each charge's shape at the next. r²SCAN+rVV10 also tried HSE06's lowest. rev-vdW-DF2 relaxed only r²SCAN+rVV10's lowest, or failing that HSE06's. Each of these three functionals has its own lattice, which is held. Forces were brought under 0.025 eV/Å. The charges from −2 to +2 were tried. The screened hybrid is a single point on HSE06's structure. It is r²SCAN with a share of exact exchange that follows the sheet's calculated screening, from 7% at short range to 100% at long range. Spin–orbit coupling is only in the values that name it, which are single points with any moment along the normal. Each listed charge's lowest state in the main cell was tested by our DFT code's search for lower electronic states. A charged cell is corrected to a lone defect by our own form of the dielectric-slab correction (after Komsa and others, Phys. Rev. X 4, 031044), with r²SCAN+rVV10's static polarisabilities and the far atoms' potentials.", "lab_check_and_known_error": "This kind missed its lab check for levels, sites and ionisation energies, and passed it for the type of doping. The levels were measured by tunnelling in Mo and W dichalcogenides on substrates, while these sheets are free, and are themselves uncertain by 0.1 to 0.35 eV. With spin–orbit shifts added, HSE06's one-electron levels missed 21 measured depths by 0.30 eV on average (14% of the gap, against a mark of 10%), mostly by being shallower, and ordered 87% of clearly different pairs rightly. Its charge transition levels missed 12 by 0.29 eV (15%), the screened hybrid's by 0.27 (14%), and both ordered only 55% rightly. HSE06 had the measured type of doping in 24 of 26 cases, and the site, shape or spin in 10 of 14, some of them measured on thicker crystals, and two hosts' ionisation energies missed by 3% on average. Before doubtful measurements were set aside those were 25 of 29, 10 of 15 and, for three hosts, 6%. No formation energy was checked against a measurement. In r²SCAN+rVV10, and mostly in Mo and W dichalcogenides, a cell about twice as large moved formation energies and levels by 0.02 eV on average (under 1% of the mean energy or gap), though a shallow carrier's can move by 0.2. In that functional VASP repeated 49 formation energies to 0.02 eV on average (0.7% of their mean size), and 99 levels to under 0.01 eV (0.3% of the gap). In 59 cases from across this kind, a search with three times the starts found an HSE06 state that was over 0.1 eV lower (4% of a typical gap) at 10 of 195 charges, by up to 0.85 eV, though at none in a Mo or W dichalcogenide.", "definitions": "A defect counts as named while its guests stay near their sites and no other atom leaves its own by most of a bond. Other defects of the same atoms, such as swaps, weren't searched in full. Charge transition levels are thermodynamic, between the lowest shapes and spins found at each charge, and include the weakly screened energy of charging a sheet in vacuum. Of the band gaps, only the screened hybrid's and G₀W₀'s have that energy too, so a level just beyond another method's edge (a negative depth) can be inside a free sheet's gap. The screened hybrid's depths can be a few tenths of an eV too large, as its gap is mostly wider than G₀W₀'s and lacks spin–orbit coupling. A substrate or a dielectric would narrow the gap, and make donors and acceptors shallower. A carrier spreads over the cell if its mean weight on the outer half of the atoms is over 60% of that on all. A charge that is only such a carrier isn't counted, and a method that doesn't hold a charge has no value for its levels. A defect that is positive at mid-gap acts as a donor, and one that is negative as an acceptor, while a neutral one may still be a deep trap. There two charges are given where a level lies within 0.1 eV, and a neutral defect's spread carrier counts as given up. The screening length is 2π times the in-plane polarisability. One-electron levels are Kohn–Sham eigenvalues above that method's valence band, aligned by the far atoms with no charge correction. They're among the ten bands on either side of the last filled one, less those that spread over the cell. Without spin or spin–orbit coupling each holds two electrons. HSE06's solid reservoirs have r²SCAN+rVV10's cells, which are scaled to its own minimum unless they hold layers, chains or molecules. In a limit that is rich in one of the host's elements, the monolayer sets the other's, and no further compound is considered. A method in which the monolayer is unstable against its elements has no such limits. Heights count from the bent sheet, and nearest atoms are in Å from the defect's middle, with z along the normal. Moments are Hirshfeld's. A small v is a vacancy.", "notes": ["HSE06 suits metals poorly, so its formation energies that rest on metallic Pt are less sure, though the levels don't rest on that. In HSE06, r²SCAN+rVV10 and rev-vdW-DF2 that metal has a cohesion of about 4.9, 6.1 and 5.9 eV an atom.", "In HSE06 and r²SCAN+rVV10 neutral H_i is metastable, since the same atoms are lower as another defect, which is described at the end. No barrier between them was calculated, and no other neutral value is of that form.", "H_i(+1) ended with other moments in r²SCAN+rVV10 with spin–orbit coupling than it started with.", "At the charge +2, r²SCAN+rVV10 didn't hold a further hole at the defect.", "At the charge -2, r²SCAN+rVV10 didn't hold a further electron at the defect."], "host_values": {"lattice_constants_Å": {"HSE06": [3.525], "r²SCAN+rVV10": [3.524], "rev-vdW-DF2": [3.551]}, "bonds_in_HSE06_Å": {"Pt–S": [2.38]}, "band_gap_eV": {"HSE06": 2.69, "screened hybrid": 3.16, "r²SCAN+rVV10": 2.06, "rev-vdW-DF2": 1.76, "r²SCAN+rVV10 with spin–orbit coupling": 2.02, "G₀W₀ from r²SCAN, on HSE06's structure": 3.03}, "valence_band_from_the_vacuum_eV": {"HSE06": -7.02, "screened hybrid": -7.26, "r²SCAN+rVV10": -6.68, "rev-vdW-DF2": -6.56, "r²SCAN+rVV10 with spin–orbit coupling": -6.6}, "static_screening_length_in_r²SCAN+rVV10_Å": 37.1, "carriers_trapped_by_the_perfect_sheet": {"about": "In the same cells and methods, the sheet with no defect was searched for a pair of holes or of electrons that traps itself, from joined atoms and broken bonds, and in HSE06 for a single carrier, from a few distortions. A positive depth means that they are lower trapped than in the band, and a negative one that the state is metastable. No barrier to trapping was calculated, and none of this was checked against a measurement.", "states": [{"carriers": "an electron", "structure_in_HSE06": "No bond is made or broken. The largest moment is 0.37 μB, on Pt.", "transition": "(0/-1)", "below_the_conduction_band_eV": {"HSE06": -0.29, "screened hybrid": 0.0}}, {"carriers": "a hole", "structure_in_HSE06": "No bond is made or broken. The largest moment is 0.27 μB, on S.", "transition": "(+1/0)", "above_the_valence_band_eV": {"HSE06": -0.38}}]}, "formation_energy_eV_per_formula_unit": {"HSE06": -1.43, "r²SCAN+rVV10": -1.1, "rev-vdW-DF2": -0.99}}, "formation_energy_when_neutral_eV": {"caution": "Some of these results are doubtful; see the notes after them.", "from H₂ gas": {"HSE06": 3.22, "r²SCAN+rVV10": 2.89, "rev-vdW-DF2": 2.71}, "notes_on_the_results": {"caution": ["At the charge 0 the same atoms were 2.5 eV lower as another defect, in HSE06, which isn't counted."]}}, "energy_released_as_the_free_neutral_atom_joins_the_sheet_eV": {"HSE06": -0.95, "r²SCAN+rVV10": -0.56, "rev-vdW-DF2": -0.28}, "charge_with_the_Fermi_level_at_mid_gap": {"HSE06": "0", "screened hybrid": "0", "r²SCAN+rVV10": "0", "rev-vdW-DF2": "0"}, "charges_stable_within_the_gap": {"HSE06": [1, 0, -1], "screened hybrid": [1, 0, -1]}, "charge_transition_levels": [{"transition": "(+1/0)", "caution": "Some of these results are doubtful; see the notes after them.", "from_the_vacuum_eV": {"HSE06": -6.49, "screened hybrid": -6.56, "r²SCAN+rVV10": -6.57, "rev-vdW-DF2": -6.6, "r²SCAN+rVV10 with spin–orbit coupling": -6.49}, "above_the_valence_band_eV": {"HSE06": 0.53, "screened hybrid": 0.71, "r²SCAN+rVV10": 0.11, "rev-vdW-DF2": -0.04, "r²SCAN+rVV10 with spin–orbit coupling": 0.1}, "below_the_conduction_band_eV": {"HSE06": 2.16, "screened hybrid": 2.45, "r²SCAN+rVV10": 1.95, "rev-vdW-DF2": 1.8, "r²SCAN+rVV10 with spin–orbit coupling": 1.91}, "notes_on_the_results": {"caution": ["At the charge +1 the same atoms were 2.6 eV lower as another defect, in HSE06, which isn't counted. At the charge 0 the same atoms were 2.5 eV lower as another defect, in HSE06, which isn't counted."]}}, {"transition": "(0/-1)", "caution": "Some of these results are doubtful; see the notes after them.", "from_the_vacuum_eV": {"HSE06": -5.4, "screened hybrid": -5.32, "r²SCAN+rVV10": -5.23, "rev-vdW-DF2": -5.23, "r²SCAN+rVV10 with spin–orbit coupling": -5.23}, "above_the_valence_band_eV": {"HSE06": 1.61, "screened hybrid": 1.95, "r²SCAN+rVV10": 1.45, "rev-vdW-DF2": 1.33, "r²SCAN+rVV10 with spin–orbit coupling": 1.37}, "below_the_conduction_band_eV": {"HSE06": 1.07, "screened hybrid": 1.21, "r²SCAN+rVV10": 0.61, "rev-vdW-DF2": 0.43, "r²SCAN+rVV10 with spin–orbit coupling": 0.64}, "notes_on_the_results": {"caution": ["At the charge 0 the same atoms were 2.5 eV lower as another defect, in HSE06, which isn't counted. At the charge -1 the same atoms were 1.8 eV lower as another defect, in HSE06, which isn't counted."]}}], "agreement_of_the_methods": "HSE06, r²SCAN+rVV10 and rev-vdW-DF2 agree on the sign of the formation energy from the elements, and span 0.51 eV, or 16% of the largest. HSE06, screened hybrid, r²SCAN+rVV10 and rev-vdW-DF2 agree on its charge at mid-gap. From the vacuum, the 4 functionals' (+1/0) levels span 0.11 eV, or 4% of HSE06's gap. From the vacuum, the 4 functionals' (0/-1) levels span 0.17 eV, or 6% of HSE06's gap.", "states": [{"charge": 1, "method": "HSE06", "net_spin_μB": 2, "structure": "One Pt lies 1.20 Å along the normal and 0.30 Å sideways from a site of Pt, with 3 S at 2.24 Å. From it, that site's other neighbours are 3 S at 3.30 and 3.39 (×2) Å. One H lies 1.24 Å along the normal and 0.95 Å sideways from a site of Pt, with 1 S at 1.35 Å.", "largest_moments_μB": ["S 0.71", "S 0.71", "Pt 0.10", "S 0.10", "Pt 0.07", "Pt 0.06", "Pt 0.06"], "Bader_charges_e": ["Pt +0.27", "H +0.04"], "one_electron_levels_in_the_gap_eV": {"HSE06": ["0.19: up, filled, 69% on S, 31% on Pt", "1.91: up, empty, 50% on Pt, 50% on S", "2.65: up, empty, 59% on S, 41% on Pt", "0.17: down, filled, 71% on S, 29% on Pt", "1.22: down, empty, 79% on S, 19% on Pt", "1.38: down, empty, 80% on S, 18% on Pt", "1.97: down, empty, 51% on S, 49% on Pt"], "r²SCAN+rVV10 with spin–orbit coupling": ["0.12 (×2): filled", "0.58 (×2): empty", "1.16 (×2): empty", "1.94 (×2): empty"]}, "charge_correction_eV": 0.81, "nearest_atoms": ["Pt 0.10 -0.06 1.22", "H -0.46 0.27 -1.22", "S -1.62 0.94 -1.41", "S 0.55 2.13 1.38", "S -1.57 -1.54 1.38", "S 2.05 -1.18 1.37", "S 2.21 0.91 -1.25", "S 0.32 -2.37 -1.26", "Pt -3.14 -0.25 0.03", "Pt -1.35 2.84 0.03", "Pt 2.05 -3.23 0.04", "Pt 3.82 -0.16 0.04", "Pt 2.19 2.91 -0.08", "Pt -1.43 -3.35 -0.08"]}, {"charge": 0, "method": "HSE06", "net_spin_μB": 1, "structure": "One Pt lies 1.37 Å along the normal and 0.28 Å sideways from a site of Pt, with 3 S at 2.24 Å. From it, that site's other neighbours are 3 S at 3.34 and 3.66 (×2) Å. One H lies 1.07 Å along the normal and 0.88 Å sideways from a site of Pt, with 1 S at 1.36 Å.", "largest_moments_μB": ["S 0.32", "S 0.32"], "Bader_charges_e": ["Pt +0.26", "H +0.08"], "one_electron_levels_in_the_gap_eV": {"HSE06": ["0.00: up, filled, 69% on S, 31% on Pt", "0.05: up, filled, 75% on S, 24% on Pt", "0.53: up, filled, 67% on S, 32% on Pt", "2.06: up, empty, 50% on S, 49% on Pt", "0.03 (×2): down, filled, 73% on S, 26% on Pt", "0.28: down, filled, 71% on S, 29% on Pt", "0.74: down, filled, 80% on S, 17% on Pt", "1.39: down, empty, 77% on S, 21% on Pt", "2.05: down, empty, 51% on S, 48% on Pt"], "r²SCAN+rVV10 with spin–orbit coupling": ["0.04: filled", "0.09: filled", "0.15: filled", "0.24: filled", "0.49: filled", "0.57: filled", "0.93: empty", "1.30 (×2): empty"]}, "nearest_atoms": ["Pt 0.09 -0.05 1.38", "H -0.43 0.25 -1.06", "S -1.58 0.91 -1.34", "S 0.52 2.14 1.42", "S -1.60 -1.52 1.41", "S 2.05 -1.18 1.36", "S 2.29 0.96 -1.37", "S 0.32 -2.46 -1.37", "Pt -1.37 2.85 0.05", "Pt -3.15 -0.24 0.05", "Pt 3.78 -0.15 0.03", "Pt 2.02 -3.20 0.02", "Pt 2.15 2.90 -0.07", "Pt -1.44 -3.31 -0.07"], "next_states_found": [{"higher_by_eV": {"HSE06": 0.15}, "net_spin_μB": 1, "structure": "One Pt lies 1.71 Å along the normal from a site of Pt, with 3 S at 2.24 and 2.26 (×2) Å. From it, that site's other neighbours are 3 S at 3.76 (×2) and 3.80 Å. One H lies 0.98 Å along the normal and 0.89 Å sideways from a site of Pt, with 1 S at 1.36 Å."}, {"higher_by_eV": {"HSE06": 0.3}, "net_spin_μB": 3, "structure": "One Pt lies 1.75 Å along the normal from a site of Pt, with 3 S at 2.26 (×2) and 2.28 Å. From it, that site's other neighbours are 3 S at 3.72 (×2) and 3.83 Å. One H lies 0.98 Å along the normal and 0.91 Å sideways from a site of Pt, with 1 S at 1.36 Å."}]}, {"charge": -1, "method": "HSE06", "net_spin_μB": 0, "structure": "One Pt lies 1.30 Å along the normal and 0.31 Å sideways from a site of Pt, with 3 S at 2.23 (×2) and 2.26 Å. From it, that site's other neighbours are 3 S at 3.25 and 3.62 (×2) Å. One H lies 1.11 Å along the normal and 0.84 Å sideways from a site of Pt, with 1 S at 1.37 Å.", "Bader_charges_e": ["Pt +0.25", "H +0.12"], "one_electron_levels_in_the_gap_eV": {"HSE06": ["0.06: filled, 80% on S, 20% on Pt", "0.14: filled, 66% on S, 33% on Pt", "0.22: filled, 72% on S, 27% on Pt", "0.34: filled, 73% on S, 27% on Pt", "0.74: filled, 81% on S, 16% on Pt", "1.05: filled, 77% on S, 20% on Pt", "2.26: empty, 51% on S, 49% on Pt"], "r²SCAN+rVV10 with spin–orbit coupling": ["0.04 (×2): filled", "0.15 (×2): filled", "0.20 (×2): filled", "0.36 (×2): filled", "0.72 (×2): filled", "1.01 (×2): filled", "1.54 (×2): empty"]}, "charge_correction_eV": 0.83, "nearest_atoms": ["Pt 0.06 -0.04 1.31", "H -0.39 0.23 -1.10", "S -1.56 0.90 -1.35", "S 0.53 2.15 1.39", "S -1.59 -1.53 1.39", "S 2.02 -1.17 1.33", "S 2.28 1.00 -1.36", "S 0.27 -2.48 -1.36", "Pt -1.36 2.85 0.04", "Pt -3.15 -0.25 0.04", "Pt 2.01 -3.20 0.04", "Pt 3.77 -0.14 0.04", "Pt 2.16 2.95 -0.05", "Pt -1.47 -3.35 -0.05"]}], "lowest_neutral_shapes_of_the_search": [{"method": "r²SCAN+rVV10, roughly, in the small cell", "above_the_lowest_eV": 0.0, "net_spin_μB": 1, "structure": "One Pt lies 1.40 Å along the normal and 0.23 Å sideways from a site of Pt, with 3 S at 2.23 (×2) and 2.25 Å. From it, that site's other neighbours are 3 S at 3.38 and 3.67 (×2) Å. One H lies 1.00 Å along the normal and 0.85 Å sideways from a site of Pt, with 1 S at 1.37 Å."}, {"method": "r²SCAN+rVV10, roughly, in the small cell", "above_the_lowest_eV": 0.04, "net_spin_μB": 1, "structure": "One Pt lies 1.66 Å along the normal from a site of Pt, with 3 S at 2.25 Å. From it, that site's other neighbours are 3 S at 3.72 Å. One H lies 0.93 Å along the normal and 0.87 Å sideways from a site of Pt, with 1 S at 1.37 Å."}, {"method": "r²SCAN+rVV10, roughly, in the small cell", "above_the_lowest_eV": 1.43, "net_spin_μB": 1, "structure": "One Pt lies 1.99 Å along the normal and 0.21 Å sideways from a site of Pt, with 3 S at 2.22 (×2) and 2.36 Å. From it, that site's other neighbours are 3 S at 3.80, 4.15 and 4.18 Å. One H lies 1.09 Å sideways from a site of Pt, with 1 S at 1.37 Å."}], "the_same_neutral_atoms_as_another_defect": {"lower_by_eV": {"HSE06": 2.45, "r²SCAN+rVV10": 2.11}, "method": "HSE06", "net_spin_μB": 1, "structure": "One H lies 1.10 Å beyond the sheet's outer plane of atoms, leaning from its nearest atom, with 1 S at 1.36 Å. Of the host's atoms, these have drawn apart: Pt–S from 2.38 to 2.90 Å."}, "run_times": ["r²SCAN+rVV10 single point in our DFT code (36 atoms): 13 s on 4 vCPUs (AMD EPYC).", "r²SCAN+rVV10 rough relaxations of the search, up to eight in turn, in our DFT code, 16 runs (37 atoms): 35 to 860 s each on 4 vCPUs (AMD EPYC 9755).", "relaxations with a learned potential, and not DFT (37 atoms): 7 s on one shared H100.", "relaxations with the learned potential PET-MAD, and not DFT (37 atoms): 128 s on 16 vCPUs (AMD EPYC).", "r²SCAN+rVV10 single point in our DFT code, 5 runs (75 to 76 atoms): 23 to 84 s each on 16 vCPUs (AMD EPYC, AMD EPYC 9755).", "r²SCAN+rVV10 relaxation in our DFT code, 12 runs (76 atoms): 84 to 481 s each on 16 vCPUs (AMD EPYC 9755, Intel Xeon 6975P-C).", "HSE06 single point in our DFT code (75 atoms): 15 s on one H200.", "HSE06 relaxation in our DFT code, 13 runs (76 atoms): 12 to 36 s each on one H100.", "r²SCAN+rVV10 search for a lower electronic state in our DFT code, 5 runs (76 atoms): 187 to 354 s each on 16 vCPUs (AMD EPYC 9755, Intel Xeon 6975P-C).", "HSE06 search for a lower electronic state in our DFT code, 4 runs (76 atoms): 24 to 43 s each on one H100.", "screened hybrid single point in our DFT code (75 atoms): 20 s on one H200.", "screened hybrid single point with a search for a lower electronic state in our DFT code, 3 runs (76 atoms): 41 to 68 s each on one H100.", "rev-vdW-DF2 single point in our DFT code (75 atoms): 38 s on 16 vCPUs (AMD EPYC).", "rev-vdW-DF2 relaxation with a search for a lower electronic state in our DFT code, 3 runs (76 atoms): 87 to 244 s each on 16 vCPUs (AMD EPYC 9755).", "r²SCAN+rVV10 spin–orbit single point in our DFT code (75 atoms): 12 s on one H200.", "r²SCAN+rVV10 spin–orbit single point with a search for a lower electronic state in our DFT code, 3 runs (76 atoms): 24 to 34 s each on one H100."]}